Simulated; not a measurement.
{"formula": "AgVO3", "space_group": "Cm", "property": "surface energy and band edges", "of": {"face": "(0 1 0)", "termination": "AgVO3, with AgVO3 at 1.78 Å beneath it as cut"}, "method": {"name": "r²SCAN on a slab, with HSE06 for the band edges that are marked so", "program": "dft", "known_error": "In our tests on ten faces, ionisation energies were on average 0.4 eV off in HSE06 and 0.8 in r²SCAN, and up to 1.1 and 1.7 too low (MgO), and seven faces' affinities 0.3 and 0.4 eV off on average, and up to 0.9 and 1.2; the surface energy is untested."}, "notes": ["The band edges are the crystal's own, and leave out the face's states in the gap.", "The slab is bare and stoichiometric. A learned potential (PET-OMat) chose its cut and starting positions, from which r²SCAN relaxed it, with its middle held. A reconstruction may have been missed.", "The remaining notes are on the crystal's structure and ground state.", "r²SCAN puts Cu's and Ag's filled d levels too high, so such a compound's gap is typically 0.8 to 1.5 eV too narrow, and can close."], "caution": "Some of these results are doubtful; see the notes after them.", "values": {"surface_energy_J_per_m2": 0.66, "ionisation_energy_eV": 6.69, "electron_affinity_eV": 4.95, "ionisation_energy_hse06_eV": 7.41, "electron_affinity_hse06_eV": 4.56, "gap_at_face_eV": 1.64, "filled_surface_states_above_valence_top_eV": 0.1, "tensile_surface_stress_averaged_over_directions_N_per_m": 0.2, "outer_atoms_move_out_from_slab_middle_A": {"O": {"least": -0.33, "greatest": 0.8}, "Ag": {"least": -0.83, "greatest": 0.34}, "V": 0.0}}, "structure": {"cell": {"a": 18.106, "b": 3.553, "c": 8.012, "beta": 104.64}, "sites": [["Ag", "2a", 0, 0, 0], ["Ag", "2a", 0.0988, 0, 0.7311], ["Ag", "2a", 0.2973, 0, 0.9079], ["Ag", "2a", 0.5508, 0, 0.3697], ["V", "2a", 0.2294, 0, 0.4303], ["V", "2a", 0.4205, 0, 0.6383], ["V", "2a", 0.6772, 0, 0.0944], ["V", "2a", 0.8719, 0, 0.3021], ["O", "2a", 0.1428, 0, 0.4645], ["O", "2a", 0.2005, 0, 0.1529], ["O", "2a", 0.2894, 0, 0.6247], ["O", "2a", 0.3601, 0, 0.3651], ["O", "2a", 0.4279, 0, 0.8517], ["O", "2a", 0.5129, 0, 0.6302], ["O", "2a", 0.5852, 0, 0.104], ["O", "2a", 0.6712, 0, 0.8814], ["O", "2a", 0.7389, 0, 0.3607], ["O", "2a", 0.8126, 0, 0.1024], ["O", "2a", 0.8989, 0, 0.575], ["O", "2a", 0.9587, 0, 0.27]], "relaxed_in": "r²SCAN", "starting_structure": "a calculated one from the Materials Project", "slab": {"atoms": 180, "thickness_A": 16.0, "surface_cell": {"a": 8.01, "b": 17.85, "gamma": 78.9}}}, "ground_state": {"method": "r²SCAN", "program": "dft", "energy_above_hull_meV_per_atom": 0, "magnetic_order": "none"}, "notes_on_the_results": {"notes": ["Relaxing forms new V–O bonds of 1.84 Å in place of severed ones.", "It moves Ag atoms by up to 1.6 Å, so the values are of a face that has rearranged, and may no longer end as it was cut.", "The surface stress isn't converged with thickness: a thinner slab gives 0.6 N/m.", "The cut breaks 10.0 Ag–O (2.33 to 2.43 Å) and 5.7 V–O (1.86 to 1.88 Å) bonds per nm², besides 1.4 Ag–O (2.86 Å) contacts, for the two new faces together."]}, "run_times": {"this_property": ["The learned potential PET-OMat, first guess at the structure, which DFT may not use (20 atoms): 10 s on 4 vCPUs (Intel Xeon).", "The learned potential PET-OMat, screening and relaxations of candidate slabs, 5 runs: from 2.5 min (at most 128 atoms, 1 face) to 21 min (at most 128 atoms, 16 faces) on 16 vCPUs (AMD EPYC), summing to 36 min.", "r²SCAN single point, 24 runs: from 14 s (20 atoms, 84 k-points) to 7.7 min (100 atoms, 64 k-points, cell with vacuum) on 16 vCPUs (AMD EPYC), summing to 45 min.", "r²SCAN single point, 3 runs (20 atoms): from 25 s (54 k-points) to 34 s (72 k-points) on 4 vCPUs (AMD EPYC), summing to 87 s.", "r²SCAN relaxation in a fixed cell, 6 runs (cell with vacuum): from 58 s (120 atoms, 2 k-points, 8 steps) to 2.4 min (120 atoms, 7 k-points, 7 steps) on 16 vCPUs (AMD EPYC), summing to 9.4 min.", "r²SCAN single point with band energies, 3 runs (cell with vacuum): from 3.8 min (120 atoms, 9 k-points, bands at 20 k-points) to 9.4 min (180 atoms, 6 k-points, bands at 17 k-points) on 16 vCPUs (AMD EPYC), summing to 18 min.", "r²SCAN single point with band energies, 2 runs (20 atoms, bands at 1 k-point): 16 s (36 k-points) and 21 s (60 k-points) on 4 vCPUs (AMD EPYC).", "HSE06 single point with band energies (20 atoms, 60 k-points, bands at 4 k-points): 39 s on 16 vCPUs (AMD EPYC).", "HSE06 single point, 3 runs (cell with vacuum): from 2.5 min (80 atoms, 4 k-points) to 4.2 min (80 atoms, 5 k-points) on 16 vCPUs (AMD EPYC), summing to 10 min.", "Together these used 32 vCPU-hours.", "These runs were for 6 cuts of its faces together."]}}